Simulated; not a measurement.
{"formula": "Li7TaO6", "space_group": "R3", "property": "surface energy and band edges", "of": {"face": "(1 1 -2 3)", "terminations": ["Li, with 2 Li at 0.38 Å beneath it as cut", "Li, with Li at 0.12 Å and Li at 0.45 Å beneath it as cut"]}, "method": {"name": "r²SCAN on a slab", "program": "dft"}, "notes": ["The cut breaks 15.0 Li–O (1.86 to 2.38 Å) and 3.7 Ta–O (1.98 to 2.03 Å) bonds per nm², for the two new faces together.", "The slab's two sides differ, so its energy and stress are their means, and any pair of numbers is in the order of the terminations.", "The slab is bare and stoichiometric. A learned potential (PET-OMat) chose its cut.", "The values leave out spin–orbit coupling.", "The remaining notes are on the crystal's structure and ground state.", "In a wide-gap oxide of Ti, V, Nb, Ta, Mo or W, the gap in r²SCAN is typically 0 to 15% below the measured edge of absorption, by our tests."], "caution": "Some of these results are doubtful; see the notes after them.", "values": {"mean_surface_energy_J_per_m2": null, "ionisation_energy_eV": null, "electron_affinity_eV": null}, "structure": {"cell": {"a": 5.516, "c": 14.576}, "sites": [["Li", "3a", 0, 0, 0], ["Li", "9b", 0.0061, 0.3893, 0.4619], ["Li", "9b", 0.0161, 0.729, 0.5641], ["Ta", "3a", 0, 0, 0.3476], ["O", "9b", 0.0487, 0.6766, 0.095], ["O", "9b", 0.0556, 0.3538, 0.9322]], "relaxed_in": "r²SCAN", "starting_structure": "a calculated one from the Materials Project", "slab": {"atoms": 112, "thickness_A": 19.2, "surface_cell": {"a": 5.81, "b": 9.55, "gamma": 74.1}}}, "ground_state": {"method": "r²SCAN", "program": "dft", "energy_above_hull_meV_per_atom": 35, "magnetic_order": "none"}, "notes_on_the_results": {"notes": ["As cut, the slab has an electric field inside, from a polar cut or from charge that passes between its sides, and it wasn't relaxed. Another termination of this face needn't have one. Such a field tilts a slab's levels, and makes its energy depend on its thickness. So its figures are unreliable, and none is given as a value."], "on_the_method": {"known_error": "None applies, since it gives no value."}}, "run_times": {"this_property": ["The learned potential PET-OMat, first guess at the structure, which DFT may not use (14 atoms): 10 s on 4 vCPUs (AMD EPYC).", "The learned potential PET-OMat, screening and relaxations of candidate slabs, 3 runs (at most 128 atoms): from 77 s (1 face) to 5.8 min (14 faces) on 16 vCPUs, summing to 8.7 min.", "r²SCAN single point, 3 runs (cell with vacuum): from 15 s (70 atoms, 16 k-points) to 2.4 min (126 atoms, 9 k-points) on 16 vCPUs, summing to 4.1 min.", "r²SCAN single point, 3 runs (14 atoms): from 6 s (80 k-points) to 9 s (132 k-points) on 4 vCPUs (AMD EPYC), summing to 23 s.", "r²SCAN single point with band energies, 2 runs (14 atoms, bands at 1 k-point): 3 s (50 k-points) and 4 s (4×4×4 k-mesh) on 4 vCPUs (AMD EPYC).", "HSE06 single point with band energies (14 atoms, 50 k-points, bands at 4 k-points): 32 s on 16 vCPUs (AMD EPYC).", "Together these used 3.6 vCPU-hours.", "These runs were for 3 cuts of its faces together."]}}